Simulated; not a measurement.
{"formula": "CePt2Sn", "space_group": "P6_3/mmc", "property": "relaxed structure and formation energy", "method": {"name": "r²SCAN", "program": "our DFT code", "known_error": "On alloys and other crystals with few anions or none in our tests, it missed measured formation enthalpies by 0.05 eV per atom and volumes by 1.5% on average. Its competing phases and elements may have used any of our builds. Put on one zero, their energies agreed within 0.13 meV per atom in nine of ten, but about one magnetic run in fifty ended in another state."}, "notes": ["A learned potential took the relaxation's first steps, and DFT finished it. No distortion of lower symmetry was looked for, except any that an order of spins or orbitals brings, so the crystal may be unstable against one.", "The values with spin–orbit coupling rest on a further run, with no atom moved and the spins started along c. All the others leave it out. In our tests on six compounds, our DFT code and VASP differed by 0.01 eV per atom on average in the coupling's effect on the formation energy.", "The hull is built from a list of measured and predicted phases of these elements, in the same method. Most of those were relaxed by a learned potential and then loosely by DFT, which in a few left the potential's cell as it was.", "In our tests the cohesive energies of 22 transition metals missed by 0.4 eV per atom on average, and a compound carries its elements' errors in proportion.", "The states at the Fermi level are averaged over about 0.1 eV.", "The formation energy is relative to fcc Ce, fcc Pt and grey Sn.", "r²SCAN leaves the 4f electron of trivalent Ce at the Fermi level, which can make an insulator a metal. A partly filled 4f shell has several states in r²SCAN, and a calculation can end in one that is up to 0.1 eV per atom above the lowest. r²SCAN puts grey tin, the reference for Sn, about 0.1 eV per atom too far below white tin, the metal (against the real difference in Mehl et al., arXiv:2010.07168). So a metal's formation energy can be about 0.1 eV too high for each Sn atom, as our fit to measured intermetallics also finds, with a wide scatter. That changes its energy above the hull only where elemental Sn is a competing phase.", "r²SCAN can give a metal moments that are too large, or that the real one lacks, and can choose the wrong order.", "The moment on Ce is the spin alone, without the orbital moment, which opposes the spin and is usually larger."], "caution": "Some of these results are doubtful; see the notes after them.", "structure": {"cell": {"a": 4.588, "c": 9.316}, "sites": [["Ce", "2c", "1/3", "2/3", 0.25], ["Pt", "4f", "1/3", "2/3", 0.5863], ["Sn", "2a", 0, 0, 0]], "relaxed_in": "r²SCAN", "before_relaxation": {"source": "a calculated one from the Alexandria database", "space_group": "P6_3/mmc", "cell": {"a": 4.615, "c": 9.215}, "sites": [["Ce", "2c", "1/3", "2/3", 0.25], ["Pt", "4f", "1/3", "2/3", 0.5894], ["Sn", "2a", 0, 0, 0]]}}, "values": {"formation_energy_eV_per_atom": -0.996, "energy_above_hull_meV_per_atom": 11, "cohesive_energy_eV_per_atom": 5.64, "band_gap_eV": 0.0, "states_at_fermi_level_per_eV_per_atom": 1.08, "unenhanced_sommerfeld_coefficient_mJ_per_K2_per_mol_of_atoms": 2.55, "density_g_per_cm3": 12.69, "volume_Å3_per_atom": 21.23, "magnetic_order": "antiferromagnetic", "kind_of_order_is_decided_in_this_method": false, "net_moment_μB_per_formula_unit": 0.0, "formation_energy_with_spin_orbit_eV_per_atom": -0.966, "band_gap_with_spin_orbit_eV": 0.0, "states_at_fermi_level_with_spin_orbit_per_eV_per_atom": 1.11, "dimensions_of_bonding": 3, "is_polar": false, "nearest_neighbours_Å": {"Pt–Sn": 2.77, "Ce–Pt": 3.06}, "neighbours": {"Ce": "8 Pt (6 at 3.06 and 2 at 3.13 Å) and 6 Sn at 3.53 Å", "Pt": "3 Sn at 2.77 Å, 4 Pt (1 at 3.05 and 3 at 3.10 Å) and 4 Ce (3 at 3.06 and 1 at 3.13 Å)", "Sn": "6 Pt at 2.77 Å and 6 Ce at 3.53 Å"}, "lowest_mixture_of_other_formulas": [{"formula": "Ce3Pt7Sn4", "space_group": "C2/m", "share_of_atoms": 0.7, "formation_energy_eV_per_atom": -0.959, "structure_is_by_analogy": true}, {"formula": "CePt2", "space_group": "I4/mmm", "share_of_atoms": 0.15, "formation_energy_eV_per_atom": -1.124, "structure_is_by_analogy": true}, {"formula": "CePtSn", "space_group": "P-62m", "share_of_atoms": 0.15, "formation_energy_eV_per_atom": -1.117, "structure_is_from": "the Materials Project"}], "energy_above_that_mixture_meV_per_atom": 11}, "notes_on_the_results": {"notes": ["Learned potentials relaxed some other structures of this formula and put them higher, and DFT didn't calculate them. The nearest is in space group Fm-3m, and is estimated to lie about 155 meV per atom higher.", "The relaxed crystal is itself among the listed phases, one built by analogy with a form of GdPt₂Sn.", "The magnetic order is undecided, since the lowest states are too close to rank with confidence."]}, "run_times": {"relaxation_and_ground_state": ["The learned potential PET-MAD, first guess at the structure, which DFT may not use (8 atoms): 17 s on 4 vCPUs (Intel Xeon).", "Our DFT code, r²SCAN single point, 4 runs (8 atoms, spin-polarised): from 50 s (75 k-points) to 4.3 min (726 k-points) on 4 vCPUs (Intel Xeon), summing to 12 min.", "Our DFT code, r²SCAN single point, 2 runs (16 atoms, 128 k-points, spin-polarised, light settings): 1.7 to 1.8 min each on 16 vCPUs (Intel Xeon).", "Our DFT code, r²SCAN relaxation (8 atoms, 256 k-points, spin-polarised, 6 steps): 2.9 min on 16 vCPUs (Intel Xeon).", "Our DFT code, r²SCAN single point (8 atoms, 256 k-points, light settings): 11 s on 4 vCPUs (Intel Xeon).", "Our DFT code, r²SCAN single point, 6 runs (16 atoms, spin-polarised): from 13 s (128 k-points, light settings) to 33 s (288 k-points) on 16 vCPUs, summing to 2.0 min.", "Our DFT code, r²SCAN relaxation, 3 runs (16 atoms, spin-polarised): from 22 s (128 k-points, 5 steps) to 93 s (288 k-points, 5 steps) on 16 vCPUs (Intel Xeon), summing to 2.4 min.", "Our DFT code, r²SCAN single point with band energies (16 atoms, 288 k-points, bands at 95 k-points, spin-polarised): 39 s on 16 vCPUs (Intel Xeon).", "Our DFT code, r²SCAN single point with density of states (16 atoms, 98 k-points, 784-point k-mesh for the density of states, spin-polarised): 43 s on 16 vCPUs (Intel Xeon).", "Our DFT code, r²SCAN+SOC single point with density of states (16 atoms, 98 k-points, 784-point k-mesh for the density of states): 2.4 min on 16 vCPUs (Intel Xeon).", "Together these used 4.7 vCPU-hours."]}}